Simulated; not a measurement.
{"formula": "Rb6Cl5", "space_group": "C2/m", "property": "barrier to an ion's migration", "of": {"ion": "Cl", "charge": -1, "mechanism": "interstitial", "path": "the easiest"}, "method": {"name": "HSE06 in a supercell, on paths from nudged elastic bands in the learned potential PET-OMat", "program": "The DFT code, with UPET 0.3.1 and ASE 3.30 for the paths", "known_error": "In our tests on 21 barriers of charged defects in insulators, nearly all of them vacancies, HSE06 missed the measured one by 0.16 eV on average and was too low in 17, where r²SCAN missed by 0.13 eV; none of those tests was on a magnet."}, "notes": ["The remaining notes are on the crystal's structure and ground state.", "r²SCAN+rVV10 can choose the wrong magnetic order, or give one to a crystal that really has none."], "caution": "The crystal's structure or ground state is in some doubt; see the notes after the results.", "values": {"barrier_eV": null}, "structure": {"cell": {"a": 8.063, "b": 13.963, "c": 8.063, "beta": 109.5}, "sites": [["Rb", "4i", 0.2481, 0, 0.7521], ["Rb", "8j", 0.2486, 0.1678, 0.2492], ["Cl", "2a", 0, 0, 0], ["Cl", "4g", 0, 0.3329, 0], ["Cl", "4h", 0, 0.1665, 0.5]], "relaxed_in": "r²SCAN+rVV10", "starting_structure": "a calculated one from the Alexandria database"}, "ground_state": {"method": "r²SCAN+rVV10", "program": "dft", "energy_above_hull_meV_per_atom": 36, "magnetic_order": "ferromagnetic", "kind_of_order_is_decided_in_this_method": false}, "notes_on_the_results": {"notes": ["No barrier is given, since with the charge of Cl as a simple ion, the supercell of one of the interstitial's forms has no gap left in HSE06, so either that isn't its charge, a level is partly filled, or the supercell is too small.", "The search ran in the learned potential PET-OMat, in a supercell of 55 atoms that repeats every 13.2 Å, with the crystal's lattice held. The interstitial is made by adding Cl⁻, against a uniform background charge. The crystal's gap is too narrow to tell whether the interstitial keeps that charge, or passes some of it to the bands. The lattice is r²SCAN+rVV10's, and HSE06's own could give another barrier. Nothing is added to HSE06 for the dispersion forces that the ground state's method has.", "r²SCAN+rVV10 by the DFT code ran first, and put the saddle that seems to limit the path at 2.04 eV above one form of the interstitial, which needn't be the lowest in r²SCAN+rVV10, with no correction for the cell's size. That isn't HSE06's value.", "As the potential relaxes it, without DFT, the interstitial can rest in several forms. Form A is at (0.50, 0.00, 0.50), with 6 Rb at 3.28 Å and 12 Cl at 4.66 Å. Form B, which is 2.19 eV higher, is a pair of Cl atoms 3.33 Å apart that share one Cl1 site. Form C, which is 2.30 eV higher, is at (0.85, 0.17, 0.13), with 4 Rb at 2.92 to 2.97 Å and 4 Cl at 3.35 to 3.47 Å. Form D, which is 2.30 eV higher, is a pair of Cl atoms 3.44 Å apart that share one Cl2 site. Form E is 2.18 eV higher. In HSE06, with the potential's correction for the cell's size, form A is the lowest, and form B is 2.10 eV higher.", "Energies are counted from the interstitial's lowest form, and the potential's values, with the same correction for the cell's size, are in brackets. Those values, all of the potential's other figures below and the lengths of the hops come from structures that the potential relaxed and DFT didn't. The interstitial's hop calculated in HSE06 is one from form B to form B, in which 4 atoms move, but not in step, by 3.60, 2.76, 0.95 and 0.95 Å, with its saddle at 2.06 eV (2.28).", "The potential's own energies, on structures that it relaxed and DFT didn't, give 2.28 eV. Taken as they stand, DFT's give a path along a at 2.10 eV, which includes −0.08 eV for the cell's size, from structures that the potential relaxed and DFT didn't. That figure fails a check, so it may be far off, and doesn't count as a value.", "In the supercell the potential has 2.36 eV for the saddle that limits its own easiest path, and on the same structures, with no atom moved, a second potential, MACE-MPA-0, has 2.25 eV.", "The remaining notes are on the crystal's structure and ground state.", "The magnetic order is undecided, since a rougher run with opposed spins, which are slight within the atomic spheres, ended near or below parallel spins and wasn't followed up.", "In r²SCAN+rVV10, a gap as narrow as this crystal's is often half the real one, or less."]}, "run_times": {"this_property": ["HSE06 single point (11 atoms, 3×3×3 k-mesh, spin-polarised): 42 s on 16 vCPUs (Intel Xeon).", "HSE06 single point, 3 runs (56 atoms, 4 k-points, spin-polarised, charged cell): 2.5 to 2.6 min each on 32 vCPUs (Intel Xeon), summing to 7.6 min.", "r²SCAN+rVV10 single point (11 atoms, 3×3×3 k-mesh, spin-polarised): 17 s on 4 vCPUs (Intel Xeon).", "r²SCAN+rVV10 single point, 6 runs (56 atoms, 4 k-points, spin-polarised, charged cell): 24 to 68 s each on 16 vCPUs (Intel Xeon), summing to 5.2 min.", "The learned potential PET-OMat, relaxations and nudged elastic bands for an interstitial's hops, then single points of the smaller cell in MACE-MPA-0 (56 atoms, at least 22 paths, minima and saddles relaxed again with 276 atoms): 51 min on 16 vCPUs (AMD EPYC).", "The learned potential PET-OMat, finite-difference Hessian to precondition DFT's steps, 3 runs (56 atoms): 28 to 43 s each on 4 vCPUs, summing to 1.9 min.", "Together these used 19 vCPU-hours."]}}